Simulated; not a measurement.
{"formula": "WO3", "space_group": "R-3c", "property": "electronic permittivity and Born charges", "method": {"name": "HSE06 perturbation theory, with the ions held, on the structure from r²SCAN", "program": "dft", "known_error": "In our tests of HSE06 on 19 crystals without moments, the electronic permittivity was typically 2% from the measured one, and at worst 35% too low."}, "notes": ["The indices and the reflectance, at normal incidence, hold well below the gap and above the vibrations, and the polarisability is by Clausius and Mossotti's relation. A single permittivity is a mean over directions, and the single index and the reflectance follow from the mean electronic permittivity. The principal indices are listed lowest first, and the birefringence is their spread.", "Tensors have x along a and y in the plane of a and b, and a Born tensor is that of the atom at its site's listed position, with a row for each direction of the field.", "The values leave out spin–orbit coupling.", "The remaining notes are on the crystal's structure and ground state.", "The gap in r²SCAN is typically 20 to 30% too narrow, by our tests.", "With spin–orbit coupling a gap in r²SCAN is usually too narrow, so it needn't be nearer the real one than the gap without."], "caution": "Some of these results are doubtful; see the notes after them.", "values": {"electronic_permittivity": 6.84, "refractive_index": 2.62, "principal_refractive_indices": [2.6, 2.6, 2.646], "birefringence": 0.046, "reflectance_below_the_gap": 0.2, "electronic_polarisability_Å3_per_formula_unit": 8.24, "electronic_permittivity_tensor": [[6.76, 0, 0], [0, 6.76, 0], [0, 0, 7.0]], "born_charges_e": [{"site": "W", "mean": 12.04, "tensor": [[11.88, -2.07, 0], [2.07, 11.88, 0], [0, 0, 12.34]]}, {"site": "O", "mean": -4.01, "tensor": [[-1.6, 0, 0], [0, -6.32, -3.47], [0, -3.49, -4.11]]}]}, "measured": ["Measured on WO3 (P21/c): electronic permittivity 5 (300 K).", "Measured on WO3 (P21/c): refractive index 2.5 (single crystal, 298 K, mean of principal indices, modified Chaulnes method).", "Measured on WO3 (P21/c): refractive index 2.3.", "Measured on WO3 (P21/c): size of the birefringence 0.42 (single crystal, 298 K, maximum birefringence, modified Chaulnes method)."], "structure": {"cell": {"a": 5.245, "c": 13.153}, "sites": [["W", "6b", 0, 0, 0], ["O", "18e", 0.4353, 0, 0.25]], "relaxed_in": "r²SCAN", "starting_structure": "a calculated one from the Open Quantum Materials Database"}, "ground_state": {"method": "r²SCAN", "program": "dft", "energy_above_hull_meV_per_atom": 40, "magnetic_order": "none"}, "notes_on_the_results": {"notes": ["Where the gap without exact exchange is narrow or closed, as it is here, HSE06's electronic permittivity can be far off.", "The structure's stability wasn't tested in HSE06. In r²SCAN a vibration at Γ is imaginary, at 287i cm⁻¹.", "The remaining notes are on the crystal's structure and ground state.", "The crystal lies 40 meV per atom above another structure of this formula, a measured one (COD 2106293) in space group P-1."]}, "run_times": {"this_property": ["HSE06 single point (8 atoms, 108 k-points): 12 s on 16 vCPUs (AMD EPYC).", "HSE06 DFPT permittivity and Born charges with their ground state (8 atoms, 108 k-points, 144-point k-mesh for the field's response in a reduced basis, 1,152-point k-mesh for the sum of the electric susceptibility, 3×3×3 k-mesh for the exact exchange in that response): 8.1 min on 16 vCPUs (AMD EPYC).", "Together these used 2.2 vCPU-hours."]}}